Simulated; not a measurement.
{"formula": "Rb2ZnNp3O12", "space_group": "C2/m", "property": "refractive index and optical absorption", "method": {"name": "r²SCAN by independent particles, moved to HSE06's gap, without excitons, local fields, phonons or spin–orbit coupling", "program": "dft", "known_error": "We have no test on magnets, and in our tests on 54 other crystals with direct gaps over 1.2 eV, it missed the refractive index measured below the gap by 3% on average."}, "notes": ["Spin–orbit coupling, which is left out, splits a partly filled f shell, and may change the gap and this spectrum markedly.", "The onsets share the error of HSE06's gap. We have no test on such magnets, and in our tests on four magnetic dioxides of actinides HSE06 missed the measured gap by 0.3 eV on average.", "The remaining notes are on the crystal's structure and ground state.", "A partly filled 5f shell has several states in r²SCAN, and a calculation can end in one that is up to 0.1 eV per atom above the lowest, with another gap and another ranking of the magnetic orders. An order of the 5f electrons can distort a crystal far more here than it really does: in our tests it strained a cubic one by 3.5%.", "The ground state's moments on neptunium are the spins alone, without the orbital moments that spin–orbit coupling brings. The real moments on neptunium, and their order, may be quite different, or they may vanish.", "r²SCAN puts the filled 5f levels of neptunium too high and the empty ones too low, so the real gap may be much wider than r²SCAN's, as it was by 1.5 to 2 eV in our tests of three dioxides.", "The ground state's band edges weren't searched for again with spin–orbit coupling, so its gap with that may be too wide. The ground state's two gaps alone don't show whether spin–orbit coupling has inverted the bands.", "With spin–orbit coupling a gap in r²SCAN is usually too narrow, unless the bands are inverted, so it needn't be nearer the real one than the gap without.", "r²SCAN can choose the wrong magnetic order, or give one to a crystal that really has none."], "caution": "Some of these results are doubtful; see the notes after them.", "structure": {"cell": {"a": 12.527, "b": 7.917, "c": 7.317, "beta": 120.72}, "sites": [["Rb", "4i", 0.3623, 0, 0.6014], ["Zn", "2a", 0, 0, 0], ["Np", "2c", 0, 0, 0.5], ["Np", "4e", 0.25, 0.25, 0], ["O", "4i", 0.0629, 0, 0.3171], ["O", "4i", 0.3186, 0, 0.064], ["O", "8j", 0.1283, 0.1901, 0.0622], ["O", "8j", 0.1311, 0.1979, 0.6829]], "relaxed_in": "r²SCAN", "starting_structure": "a calculated one from the Alexandria database"}, "values": {"refractive_index_at_long_wavelengths": 2.0, "electronic_permittivity": 4.0, "refractive_index_at_589_nm": 2.07, "refractive_index_at_589_nm_by_polarisation": {"at 12° from a": 2.03, "along b": 2.08, "at 43° from c": 2.1}, "birefringence_at_long_wavelengths": 0.039, "birefringence_at_589_nm": 0.072, "abbe_number": 18, "onset_of_direct_absorption_at_1_per_μm_eV": 2.9, "onset_above_band_gap_eV": 0.0, "onset_of_direct_absorption_at_10_per_μm_eV": 4.23, "direct_absorption_at_589_nm_per_μm": 0, "efficiency_of_an_ideal_solar_cell_0.5_μm_thick_by_direct_absorption_percent": 1.7}, "ground_state": {"method": "r²SCAN", "program": "dft", "energy_above_hull_meV_per_atom": 45, "magnetic_order": "antiferromagnetic", "kind_of_order_is_decided_in_this_method": false}, "notes_on_the_results": {"notes": ["Every transition is moved up by 2.28 eV, which makes the least direct gap 2.90 eV, as in HSE06. That is also its band gap.", "The transition across r²SCAN's least direct gap is forbidden or nearly so: its Kane energy 2|p|²/m is under 0.01 eV. No transition at that point up to 3.0 eV higher has a mean Kane energy of 1 eV.", "Some polarisation reaches 1 per μm at 2.90 eV, but from 3.02 to 3.87 eV none does, and only at 4.39 eV do they all. The first polarisation lies at 52° from c and the last at 14° from a, 83° apart. In between, the strongest absorption falls back to 0.00 per μm, at 3.12 eV.", "Up to 10 eV, the mean ε₂, smoothed by 0.1 eV, has peaks of 4.2 at 4.8 eV, 3.7 at 7.8 eV and 4.1 at 8.6 eV.", "Sunlight (AM1.5G) offers 2.4 mA/cm² above the band gap of 2.90 eV, of which a film 500 nm thick on a mirror, with no reflection at its front, absorbs 0.7. With only the radiative loss of a perfect absorber with that gap, a film's efficiency would be 1.7%. That is as uncertain as the absorption near the edge.", "The shift exceeds the gap that it corrects, so the strength of the absorption near the edge is uncertain. Where that absorption is strong, the index is uncertain too, even at long wavelengths. In a magnet one shift for all transitions is crude, and those within an ion's own shell, which colour many such crystals, are missing. With Np, spin–orbit coupling could lower the edge by anything from almost nothing to about 1.2 eV, and no value from this spectrum is corrected for that. If p, d or f levels of Np form a band edge, spin–orbit coupling mixes them, which can brighten a weak or forbidden transition, though not one that parity forbids, and can shrink the spread between polarisations. r²SCAN misplaces the f levels of Np, so the transitions from or to them are unreliable.", "A weaker band lies below the main absorption, and the onset at 1 per μm may be either's.", "The remaining notes are on the crystal's structure and ground state.", "The crystal's relaxation began in space group R-3m with 18 atoms in the primitive cell, and didn't keep that symmetry.", "The magnetic order is undecided, since the lowest states are too close to rank with confidence."]}, "run_times": {"this_property": ["HSE06 single point with band energies, 2 runs (36 atoms, 15 k-points, bands at 8 k-points, spin-polarised): 14 to 15 min each on 32 vCPUs (Intel Xeon).", "PBEsol+U single point, 2 runs (36 atoms, 4 k-points, spin-polarised): 55 to 58 s each on 4 vCPUs (Intel Xeon).", "PBEsol+U search for the lowest filling of the orbitals (36 atoms, 4 k-points, spin-polarised, light settings): 3.5 min on 4 vCPUs (Intel Xeon).", "r²SCAN single point with independent-particle optics, 2 runs (36 atoms, 75 k-points, spin-polarised): 97 s (1 k-point for the optics, 120 empty bands) and 62 min (197 empty bands, k·p interpolation between the k-points) on 16 vCPUs (Intel Xeon).", "Together these used 33 vCPU-hours."]}}